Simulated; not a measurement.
{"property": "XPS core-level shifts at a defect", "host": "β-Si₃N₄", "formula": "Si3N4", "space_group": "P6_3/m", "defect": "Hf on a site of Si next to P on a site of Si", "symbol": "Hf_Si–P_Si(-1)", "charge": -1, "series": ["Core-level shifts of Hf in β-Si₃N₄", "Core-level shifts of P in β-Si₃N₄", "Core-level shifts of the host's atoms around a guest on a site of Si next to P on a site of Si in β-Si₃N₄"], "method": "Every value is calculated by DFT, and not measured, in the plane-wave PAW program VASP 6.6.1. The cell has 168 sites, on a lattice from r²SCAN in our DFT code, with one mean-value k-point, a cutoff of 410 eV and the PAW files Hf_sv_GW, N, P_GW and Si_GW. The start is the lowest state of this charge in an earlier search of many sites, shapes and spins, in r²SCAN and HSE06. Its relaxation is in the meta-GGA r²SCAN, as a closed shell. That state's bonds, charges and core levels are used to choose at most three atoms, within 5.5 Å of the defect. On that structure, r²SCAN, the screened hybrid HSE06 and the GGA PBEsol give each one's binding energy as the difference of two total energies (ΔSCF), without and with a whole core hole. Its electron leaves the cell, the valence electrons relax, and the atoms and the other core electrons are held. The hole has no spin, and there is no spin–orbit coupling. Such an energy holds a constant of the PAW file, so only its shift is given, from a reference in the same supercell. Our own code aligns each cell with the perfect one by its far atoms' core levels, and takes out the potential of a charged defect's images, as Kumagai and Oba's point charges (Phys. Rev. B 89, 195205) in the crystal's calculated static permittivity. Bader charges are from critic2, with the smooth valence density summed in the whole density's basins, so they can differ from all-electron ones. The warm-ups start from neutral atoms' density, which in a charged cell draws a harmless warning from VASP's mixer (BRMIX).", "definitions": "A positive shift is to a higher binding energy. It's that between two peaks of one sample, with one Fermi level, in the limit of few defects. A defect that moves the Fermi level also moves all the peaks together, which isn't counted. A charged defect's own potential is counted, with no screening by free carriers or by a nearby defect of the other sign. The initial-state part is from the Kohn–Sham core level in the ground state, and the screening part is the rest, which is negative where the electrons screen the hole better than at the reference. The final state is the one that an SCF with a closed shell reached, and there are no satellites, widths or intensities. Few atoms lie beside a dilute defect, so a shift doesn't show that its peak could be seen. A small v is a vacancy.", "lab_check": "This method missed its lab check, whose mark was a mean miss of 25%. On 36 shifts of a host's atom with one or two known bonds changed, r²SCAN's mean miss was 0.63 eV, or 56% of the measured shifts' mean size (59% in HSE06 and 52% in PBEsol). Of the 34 that were measured at 0.3 eV or more, it gave 33 the right sign and 1 almost no shift, but it gave the smaller shift of Si–H in silicon the wrong sign. All are lines of O, C, Si, Ge or As, so no metal's line was checked, and none was measured at a lone defect in a bulk crystal. They are of the same bond at a surface, at an interface or in a film, where its strain, screening and charge differ. Our shift was too large in 13 of the 14 where our defect was charged (mostly O–H), and too small in 15 of the 22 where it was neutral. On 6 shifts between two forms of a guest, mostly in heavily doped or implanted samples, r²SCAN's mean miss was 2.55 eV (89%), with every sign right. Most of that miss is from two shifts in SiO₂ between forms of opposite charge, which it made about 2.5 times too large.", "known_error": "In our tests in r²SCAN, a cell about twice as large moved 35 shifts at 16 charged defects by a mean 0.02 eV (1.5% of their mean size) and at most 0.08, and 12 shifts at 6 neutral ones by a mean 0.04 eV (6%) and at most 0.15, at a deep defect in silicon. A cutoff of 600 eV with harder PAW files for the light elements moved 20 shifts by a mean 0.01 eV (0.7%). Like atoms' core levels in the perfect cells differ by up to 0.04 eV, and mostly by under 0.01, so a shift of under 0.1 eV means little. Searching 61 defects again, with three times the random moves, found a lower state at 7 of their 183 stable charges (4%).", "notes": ["In our tests on a few gas molecules, this PAW file for Hf, with its frozen core, made Hf 4f shifts from the HfO₂ molecule's line about 0.3 eV (19%) larger than all-electron ΔSCF's in PySCF.", "In our tests on a few gas molecules, the frozen core of this PAW file for P made P 2p shifts about 8% larger than all-electron ΔSCF's in PySCF."], "lines": [{"line": "Hf 4f", "atom": "Hf1", "which": "the defect's own Hf", "neighbours_in_r²SCAN": "5 N at 2.01 to 2.30 Å", "Bader_charge_in_r²SCAN_e": 2.4, "against": "the line of Hf_Si(0) in the same crystal", "shift_eV": {"r²SCAN": -0.12, "HSE06": -0.07, "PBEsol": -0.15}, "agreement_between_methods": "The three methods don't settle the sign, as at least one is within 0.1 eV of zero. They span 0.08 eV, or 71% of their mean size.", "parts_in_r²SCAN_eV": {"initial_state": 0.0, "screening": -0.12}, "alignment_and_images_included_in_r²SCAN_eV": -0.41, "reference_sites_in_r²SCAN": [{"neighbours": "5 N at 1.98 to 2.85 Å", "Bader_charge_e": 2.3}]}, {"line": "P 2p", "atom": "P2", "which": "the defect's own P", "neighbours_in_r²SCAN": "3 N at 1.62 to 1.71 Å and 2 Si at 2.47 Å", "Bader_charge_in_r²SCAN_e": 2.11, "against": "the line of P_Si(+1) in the same crystal", "shift_eV": {"r²SCAN": -3.76, "HSE06": -3.78, "PBEsol": -3.51}, "agreement_between_methods": "The three methods agree on the sign. They span 0.27 eV, or 7% of their mean size.", "parts_in_r²SCAN_eV": {"initial_state": -3.54, "screening": -0.22}, "alignment_and_images_included_in_r²SCAN_eV": -0.76, "reference_sites_in_r²SCAN": [{"neighbours": "4 N at 1.65 to 1.66 Å", "Bader_charge_e": 3.45}]}, {"line": "N 1s", "atom": "N3", "which": "the N whose bonds the defect changes most, or one of several such, which is on or near a site of its own, 1.6 Å from the nearest part of the defect", "neighbours_in_r²SCAN": "1 P at 1.62 Å, 1 Si at 1.69 Å and 1 Hf at 2.04 Å", "Bader_charge_in_r²SCAN_e": -2.11, "against": "the line of N on the same kind of site in the perfect crystal", "shift_eV": {"r²SCAN": -0.7, "HSE06": -0.69, "PBEsol": -0.69}, "shift_from_the_mean_line_of_all_its_sites_eV": {"r²SCAN": -1.01, "HSE06": -1.0, "PBEsol": -0.98}, "agreement_between_methods": "The three methods agree on the sign. They span 0.01 eV, or 1% of their mean size.", "parts_in_r²SCAN_eV": {"initial_state": -0.5, "screening": -0.2}, "alignment_and_images_included_in_r²SCAN_eV": -0.34, "reference_sites_in_r²SCAN": [{"share": 0.75, "neighbours": "3 Si at 1.73 to 1.74 Å", "Bader_charge_e": -2.31, "shift_from_the_mean_eV": 0.1}, {"is_this_atom's": true, "share": 0.25, "neighbours": "3 Si at 1.73 Å", "Bader_charge_e": -2.31, "shift_from_the_mean_eV": -0.3}]}], "structure_in_r²SCAN": {"shape": "One Hf lies 0.54 Å from a 4-fold site of Si, with 5 N at 2.01 to 2.30 Å. One P lies between the sites, with 3 N at 1.62 to 1.71 Å and 2 Si at 2.47 Å. A 4-fold site of Si is empty, 2.49 Å from the Hf and 1.07 Å from the P. Those two atoms are 3.24 Å apart.", "largest_force_eV_per_Å": 0.02, "triplet_above_the_closed_shell_at_this_structure_and_k_point_eV": 2.85, "nearest_and_most_shifted_atoms": {"columns": "atom, x, y and z (Å from the defect's middle), Bader charge (e), and initial-state shift (eV; Hf 4f, N 1s, P 2p and Si 2p) from its own site in the perfect crystal, or for one of the defect's own atoms from its reference", "rows": ["Hf1 -1.779 0.645 -0.001 +2.40 +0.00", "P2 1.115 -0.805 -0.001 +2.11 -3.54", "N3 -0.499 -0.950 -0.001 -2.11 -0.50", "N4 1.602 -0.151 1.497 -2.24 -0.29", "N5 1.603 -0.152 -1.500 -2.24 -0.29", "N6 0.127 1.931 0.000 -2.18 -1.28", "N7 -2.330 1.615 -1.672 -2.12 -1.14", "N8 -2.330 1.616 1.669 -2.12 -1.15", "N9 -3.629 -0.523 -0.002 -2.17 -0.93", "Si10 3.108 -1.049 1.428 +3.07 -0.36", "Si11 3.111 -1.047 -1.436 +3.07 -0.35", "N12 0.399 -3.389 0.012 -2.31 -0.59", "Si13 -1.086 -2.538 0.007 +3.09 -0.63", "N14 3.971 -0.560 -0.003 -2.32 -0.47", "Si15 0.663 0.232 2.882 +3.08 -0.42", "Si16 0.663 0.232 -2.884 +3.08 -0.41", "Si17 0.372 2.840 1.420 +3.08 -0.70", "Si18 0.373 2.840 -1.421 +3.08 -0.70", "N19 -0.949 3.964 -1.499 -2.32 -0.69", "N20 -0.949 3.965 1.511 -2.32 -0.68"]}, "references": {"Hf_Si(0)": "One Hf lies on a 4-fold site of Si, with 5 N at 1.98 to 2.85 Å.", "P_Si(+1)": "One P lies on a 4-fold site of Si, with 4 N at 1.65 to 1.66 Å."}, "primitive_cell_Å": ["0.0000 0.0000 -2.9061", "3.8027 -6.5865 0.0000", "-7.6055 0.0000 0.0000"], "supercell_matrix": [[0, 2, 1], [0, 1, -1], [-4, -1, 0]], "nearest_image_Å": 13.2}, "run_times": ["r²SCAN relaxation in VASP, with core levels and a triplet's single point, 3 runs (168 atoms): 580 to 785 s each on 16 vCPUs (AMD EPYC).", "r²SCAN relaxation of the perfect cell in VASP, with core levels and Bader charges (168 atoms): 447 s on 16 vCPUs (AMD EPYC).", "r²SCAN single point in VASP, and its Bader charges in critic2, 4 runs (168 atoms): 211 to 265 s each on 16 vCPUs (AMD EPYC).", "r²SCAN single points without a core hole and with each, in VASP, from a semilocal warm-up, 4 runs (168 atoms): 357 to 914 s each on 16 vCPUs (AMD EPYC, Intel Xeon).", "HSE06 single point without a core hole, in VASP, from a semilocal warm-up, 4 runs (168 atoms): 534 to 4,264 s each on 16 vCPUs (AMD EPYC, Intel Xeon).", "HSE06 single point with a core hole, in VASP, from a semilocal warm-up, 7 runs (168 atoms): 758 to 997 s each on 16 vCPUs (AMD EPYC, Intel Xeon).", "PBEsol single points without a core hole and with each, in VASP, from a semilocal warm-up, 4 runs (168 atoms): 196 to 552 s each on 16 vCPUs (AMD EPYC, Intel Xeon).", "PBEsol single point without a core hole, in VASP, from a semilocal warm-up (168 atoms): 168 s on 16 vCPUs (AMD EPYC)."]}